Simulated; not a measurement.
{"formula": "Ca2AuZn", "space_group": "Amm2", "property": "surface energy and work function", "of": {"face": "(0 1 1)", "terminations": ["half a plane of Ca, with Ca at 1.13 Å and Au at 2.26 Å beneath it as cut", "half a plane of Ca, with Zn at 1.14 Å beneath it as cut"]}, "method": {"name": "r²SCAN on a slab", "program": "dft", "known_error": "In our r²SCAN tests, work functions were 0.2 eV too low on average and up to 0.7 (37 faces of 16 crystals), and five elements' mean surface energies within 21% of measurement; compounds' are untested."}, "notes": ["The surface stress is rough: in our test on one face of a metal, it went from 0.8 to 1.9 N/m with the mesh and the thickness.", "The cut leaves half of one plane on each side, and a face that ends in a whole plane can have very different values.", "The cut breaks 13.4 Ca–Zn (3.13 to 3.23 Å), 11.5 Ca–Au (3.15 to 3.16 Å) and 7.6 Ca–Ca (3.85 Å) bonds per nm², for the two new faces together.", "The slab's two sides differ, so its energy and stress are their means, and any pair of numbers is in the order of the terminations.", "The slab is bare and stoichiometric. A learned potential (PET-OMat) chose its cut and starting positions, from which r²SCAN relaxed it, with its middle held. A reconstruction may have been missed, and no other thickness was tried.", "The values leave out spin–orbit coupling."], "values": {"mean_surface_energy_J_per_m2": 0.8, "work_function_eV": [2.76, 3.01], "mean_tensile_surface_stress_averaged_over_directions_N_per_m": 0.5, "outer_atoms_move_out_from_slab_middle_A": [{"Ca": -0.13}, {"Ca": -0.15}]}, "structure": {"cell": {"a": 4.409, "b": 4.196, "c": 11.094}, "sites": [["Ca", "2a", 0, 0, 0], ["Ca", "2b", 0.5, 0, 0.2879], ["Au", "2a", 0, 0, 0.7123], ["Zn", "2b", 0.5, 0, 0.5788]], "relaxed_in": "r²SCAN", "starting_structure": "a calculated one from the Alexandria database", "slab": {"atoms": 32, "thickness_A": 15.7, "surface_cell": {"a": 4.41, "b": 11.86, "gamma": 90.0}}}, "ground_state": {"method": "r²SCAN", "program": "dft", "energy_above_hull_meV_per_atom": 21, "magnetic_order": "none"}, "notes_on_the_results": {"notes": ["Another cut of this face gives 0.78 J/m², as the mean of its two sides."]}, "run_times": {"this_property": ["The learned potential PET-OMat, first guess at the structure, which DFT may not use (4 atoms): 8 s on 4 vCPUs (AMD EPYC).", "The learned potential PET-OMat, screening and relaxations of candidate slabs, 3 runs (at most 112 atoms): from 21 s (1 face) to 86 s (12 faces) on 16 vCPUs, summing to 2.2 min.", "r²SCAN relaxation in a fixed cell, 4 runs (cell with vacuum, 4 steps): from 24 s (12 atoms, 81 k-points) to 82 s (32 atoms, 36 k-points) on 16 vCPUs, summing to 2.9 min.", "r²SCAN single point, 5 runs: from 19 s (12 atoms, 169 k-points, cell with vacuum) to 84 s (32 atoms, 65 k-points, cell with vacuum) on 16 vCPUs, summing to 3.7 min.", "r²SCAN single point, 3 runs (4 atoms): from 23 s (2,535 k-points) to 35 s (2,210 k-points) on 4 vCPUs (AMD EPYC), summing to 90 s.", "Together these used 2.5 vCPU-hours.", "These runs were for 4 cuts of its faces together."]}}